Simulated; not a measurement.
{"formula": "Mg8Mn3O11", "space_group": "R-3m", "property": "refractive index and optical absorption", "method": {"name": "r²SCAN+U by independent particles, moved to HSE06's gap, without excitons, local fields, phonons or spin–orbit coupling", "program": "dft", "known_error": "We have no test on magnets, and in our tests on 54 other crystals with direct gaps over 1.2 eV, it missed the refractive index measured below the gap by 3% on average."}, "notes": ["In a magnet one shift for all transitions is crude, and those within an ion's own shell, which colour many such crystals, are missing. Its magnetic order, with its orbitals, has less symmetry than the given structure, and so adds to any difference between polarisations. Domains, or warmth, would average that part out.", "The onsets share the error of HSE06's gap. We have no test on such salts of divalent manganese, and in our tests on ten ionic halides without moments, to which it gave 4 to 6 eV, HSE06 was 1.1 to 2.6 eV narrower than the measured band gap.", "The remaining notes are on the crystal's structure and ground state.", "A non-collinear magnetic order, of which none was calculated, may be lower.", "In our tests on oxides of divalent Mn or Ni, the gap in r²SCAN with a U was mostly too narrow, by up to 1.8 eV.", "r²SCAN+U can choose the wrong magnetic order, or give one to a crystal that really has none."], "caution": "Some of these results are doubtful; see the notes after them.", "structure": {"cell": {"a": 3.013, "c": 81.915}, "sites": [["Mg", "6c", 0, 0, 0.1814], ["Mg", "6c", 0, 0, 0.2728], ["Mg", "6c", 0, 0, 0.3643], ["Mg", "6c", 0, 0, 0.4557], ["Mn", "3a", 0, 0, 0], ["Mn", "6c", 0, 0, 0.0914], ["O", "3b", 0, 0, 0.5], ["O", "6c", 0, 0, 0.0457], ["O", "6c", 0, 0, 0.1372], ["O", "6c", 0, 0, 0.2254], ["O", "6c", 0, 0, 0.3168], ["O", "6c", 0, 0, 0.4083]], "relaxed_in": "r²SCAN+U (U = 1.7 eV on Mn)", "starting_structure": "a calculated one from the Materials Project"}, "values": {"refractive_index_at_long_wavelengths": 1.8, "electronic_permittivity": 3.24, "refractive_index_at_589_nm": 1.82, "refractive_index_at_589_nm_by_polarisation": {"across c": 1.82, "along c": 1.83}, "birefringence_at_long_wavelengths": 0.01, "birefringence_at_589_nm": 0.012, "abbe_number": 46, "onset_of_direct_absorption_at_1_per_μm_eV": 5.07, "onset_above_band_gap_eV": 0.96, "onset_of_direct_absorption_at_10_per_μm_eV": 6.08, "direct_absorption_at_589_nm_per_μm": 0, "efficiency_of_an_ideal_solar_cell_0.5_μm_thick_by_direct_absorption_percent": 0.0}, "ground_state": {"method": "r²SCAN+U", "program": "dft", "energy_above_hull_meV_per_atom": 14, "magnetic_order": "antiferromagnetic"}, "notes_on_the_results": {"notes": ["Every transition is moved up by 0.84 eV, which makes the least direct gap 4.12 eV, as in HSE06. That is also its band gap.", "The transition across r²SCAN+U's least direct gap is forbidden or nearly so: its Kane energy 2|p|²/m is under 0.01 eV. The first transition at that point whose mean Kane energy is 1 eV or more lies 1.65 eV higher.", "Direct absorption that is under 1 per μm, but can still matter in a thick piece, begins at the least direct gap of 4.12 eV.", "Some polarisation reaches 1 per μm at 4.79 eV, but from 4.82 to 5.00 eV none does, and only at 5.24 eV do they all. By axis, it is first reached at 5.10 eV across c and 5.01 eV along c. In between, the strongest absorption falls back to 0.77 per μm, at 4.88 eV.", "Up to 11 eV, the mean ε₂, smoothed, has peaks of 3.1 at 8.3 eV and 2.9 at 9.6 eV.", "The order of its spins splits polarisations that the given structure makes alike, so the spread of the onsets is unsure, and the birefringence may owe something to that order.", "A weaker band lies below the main absorption, and the onset at 1 per μm may be either's."]}, "run_times": {"this_property": ["HSE06 single point with band energies (44 atoms, 36 k-points, bands at 4 k-points, spin-polarised): 71 s on 32 vCPUs (AMD EPYC).", "r²SCAN+U single point with independent-particle optics, 2 runs (44 atoms, 120 k-points, spin-polarised): 67 s (1 k-point for the optics, 92 empty bands) and 70 min (135 empty bands) on 16 vCPUs (AMD EPYC).", "Together these used 20 vCPU-hours."]}}